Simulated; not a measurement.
{"fragment": "Co(iPr-amd)2", "formula": "CoC16H34N4", "covered_by": "Co*, 9 in the cell, or 6.1 a nm²", "abbreviations": {"iPr-amd": "N,N'-diisopropylacetamidinate, C8H17N2"}, "face": "CoSi₂(111)", "about": "Part of a network of reactions for the thermal atomic layer deposition of CoSi2 on itself. The slab was cut from the crystal at rev-vdW-DF2's lattice (a = 5.349 Å), and is 10.7 Å thick, with its lowest 50% of atoms held and Si outermost. In rev-vdW-DF2 it had the lowest surface energy of 18 endings of 9 low-index faces that aren't polar, each in its smallest cell, at chemical potentials midway between those of the film's equilibria with its two neighbouring solids. In rev-vdW-DF2's tests of this slab with Cl, CO and an adatom, a finer k-mesh than the energies' moved an energy of adsorption by up to 0.02 eV (1.6%), a wider cell (where the site was the same) by 0.01 eV (1.2%), and more held layers by 0.09 eV (7.5%), where the percentages are of those energies' mean size.", "method": "Plane-wave PAW DFT in our DFT code. rev-vdW-DF2 made the structures and vibrations, from starts that learned potentials proposed, and r²SCAN+rVV10, optB88-vdW and RPBE are single points on those structures. optB88-vdW is close kin to rev-vdW-DF2, so their agreement shows little. RPBE has no dispersion, so it binds large fragments too weakly, to the slab and to each other. A star marks what is adsorbed. Energies are electronic, with no zero-point energy unless they say so. PET-MAD ran with D3 dispersion. The slab is Co48Si96, with its lowest 72 atoms held, in a cell of 1.49 nm² by 30 Å, with a dipole correction. Its k-mesh is 2×2 shifted for structures and 3×3 shifted for energies, which are extrapolated from a Gaussian smearing of 0.2 eV. Each energy had a search for lower electronic states. rev-vdW-DF2's also tested for a magnet, and the other methods have spin only where it found one. But r²SCAN+rVV10, which favours magnets, was tried with spin on this layer in any case. In a bond or a structure the slab's atoms are marked (s) and the layer's (l), and z is from the slab's highest atom under the layer alone. Atoms count as bonded within 1.22 times the sum of their covalent radii plus 0.1 Å, and hollows of different stacking aren't told apart. Wavenumbers are with the slab held still, so by the reduced mass the stretch of a bond to one of its atoms is too low, by up to about half where that atom is much the lighter. The layer is held still too, so the stretch of a heavy atom's bond to one of its light atoms can be several times too low. The layer serves as the surface. Its atoms stay near their places in the lowest arrangement found in which all touch the slab, and none of the slab's moves by over about 1.8 Å. Each energy is taken against that layer alone. Whatever the equation names is added to the whole layer. Whether such a layer would form, or last at a process's temperature, isn't tested here.", "the_layer_alone_in_rev-vdW-DF2": {"copies_by_their_bonds": {"Co to 3 Co and 4 Si": 9}}, "known_errors": ["Against 9 binding energies of H, O and small molecules on Ru, Rh and Ir, derived from measurements, the mean absolute error was 0.33 eV (29% of the mean size) in rev-vdW-DF2, 0.49 (43%) in r²SCAN+rVV10, 0.33 (29%) in optB88-vdW and 0.29 (25%) in RPBE. In rev-vdW-DF2, all of them were too strong. RPBE's error is mostly that of NH₃ and two alkanes, which it binds too weakly or not at all. In rev-vdW-DF2, 7 differences between them of over 0.2 eV (0.61 on average) were 25% off, and 100% had the right sign. So rev-vdW-DF2 missed our pass mark (0.2 eV and 25%, with differences under 50% off and 85% right in sign). Trends between faces are barely tested. No measured case had a halogen, a precursor or a large ligand, or was on Mo or a compound.", "In all 26 whole reactions that were checked against tabulated enthalpies (of metal halides, carbonyls and RuO₄), all four methods put the way from the gaseous precursor to the film too far uphill, by a mean 1.6 to 1.9 eV a molecule (47% to 57% of the mean size). Their spread doesn't show this error, and how it's shared among the steps is unknown.", "That check is of clean faces. Among spectators only two values were checked, water's binding among O on Ru and CO's barrier to burning among O on Rh (with 0.44 of a layer, against the measured 0.5), and the mean absolute error was 0.18 eV (20% of the mean size) in rev-vdW-DF2, 0.33 (37%) in r²SCAN+rVV10, 0.18 (21%) in optB88-vdW and 0.27 (30%) in RPBE. These are too few for a pass.", "A lower arrangement may exist. A fragment that is no step's reactant has seldom had such a start.", "Of 161 random states and tops on covered faces, a search twice as long from another seed found one lower by over 0.1 eV for 29 (18%), by 1.12 eV at most, and only a higher one for 25. It found one for 1 of the 2 that had none.", "In 14 random cases with no spin in the narrower cells, VASP's r²SCAN+rVV10 gave the saddles' heights over their two ends within 0.008 eV of this program's on average (1.0% of their mean size), and 0.04 eV at worst."], "search": "The learned potential PET-MAD relaxed 112 starts, and then 96 changes to the lowest. The starts brought the free molecule down onto the layer, and as that could bond its centre to the surface, 72 more were docked. Another learned potential relaxed the lowest again, with more starts. DFT relaxed 4 of the proposed structures.", "reaction": "Co(iPr-amd)2(g) → Co(iPr-amd)2*", "its_energy_eV": {"covered": {"rev-vdW-DF2": -3.88, "r²SCAN+rVV10": -3.23, "optB88-vdW": -4.06, "RPBE": 0.19, "range": "4.25 eV, 150% of their mean size (0.83 eV without RPBE)", "signs": "differ, but only by RPBE's"}, "clean": {"rev-vdW-DF2": -2.97, "r²SCAN+rVV10": -3.02, "optB88-vdW": -3.19, "RPBE": 0.45}}, "rise_from_the_clean_face_eV": {"rev-vdW-DF2": -0.91, "r²SCAN+rVV10": -0.21, "optB88-vdW": -0.87, "RPBE": -0.27, "range": "0.70 eV, 124% of their mean size (0.70 eV without RPBE)", "signs": "agree"}, "in_rev-vdW-DF2": {"bonded": "Co to 3 Co and 2 Si; N to 1 Co (×2); N to 1 Si", "bonded_on_the_clean_face": "Co to 1 Co and 1 Si; N to 1 Si (×2)", "bonds_to_the_slab_Å": {"Co1–Si(s)": [2.24, 2.46], "Co1–Co(l)": [2.38, 2.81], "Co1–Co(s)": [2.49], "N7–Co(l)": [1.94], "N18–Si(s)": [1.94], "N45–Co(l)": [1.96]}, "own_bonds_Å": {"C2–C6": 1.51, "C6–N7": 1.33, "N7–C8": 1.49, "C8–C10": 1.53, "C8–C14": 1.52, "Co1–N18": 2.21, "C6–N18": 1.39, "N18–C19": 1.51, "C19–C21": 1.53, "C19–C25": 1.53, "C29–C33": 1.51, "Co1–N34": 1.9, "C33–N34": 1.36, "N34–C35": 1.49, "C35–C37": 1.54, "C35–C41": 1.53, "C33–N45": 1.32, "N45–C46": 1.48, "C46–C48": 1.54, "C46–C52": 1.53}, "bader_charge_e": -0.95, "bader_charges_e": {"Co1": 0.24, "C2": 0.02, "C6": 0.93, "N7": -1.07, "C8": 0.33, "C10": 0.01, "C14": 0.02, "N18": -1.29, "C19": 0.28, "C21": 0.02, "C25": 0.01, "C29": 0.01, "C33": 0.99, "N34": -1.05, "C35": 0.34, "C37": 0.02, "C41": 0.0, "N45": -1.09, "C46": 0.33, "C48": 0.01, "C52": 0.01}, "work_function_eV": {"the_layer_alone": 4.77, "with_it": 3.3}, "structure_Å": "Co1 0.00 0.00 1.36; C2 0.07 -2.12 4.42; H3 -0.68 -1.40 4.80; H4 -0.11 -3.09 4.90; H5 1.05 -1.76 4.72; C6 -0.05 -2.18 2.91; N7 -1.17 -2.56 2.32; C8 -2.20 -3.19 3.20; H9 -2.10 -2.77 4.21; C10 -1.91 -4.70 3.28; H11 -2.03 -5.16 2.28; H12 -2.63 -5.19 3.96; H13 -0.89 -4.90 3.62; C14 -3.64 -2.93 2.78; H15 -3.91 -3.47 1.85; H16 -3.82 -1.86 2.60; H17 -4.31 -3.28 3.58; N18 1.04 -1.79 2.15; C19 2.43 -2.14 2.63; H20 3.01 -2.08 1.70; C21 3.19 -1.22 3.58; H22 2.81 -1.17 4.61; H23 4.22 -1.60 3.64; H24 3.25 -0.20 3.18; C25 2.48 -3.60 3.06; H26 3.53 -3.94 3.12; H27 1.98 -4.26 2.31; H28 2.00 -3.80 4.03; C29 -1.40 2.21 4.64; H30 -1.05 3.24 4.80; H31 -2.46 2.19 4.91; H32 -0.87 1.56 5.34; C33 -1.18 1.75 3.22; N34 -0.02 1.11 2.91; C35 1.26 1.68 3.40; H36 2.01 1.15 2.80; C37 1.61 1.46 4.88; H38 2.70 1.53 5.00; H39 1.30 0.46 5.23; H40 1.16 2.21 5.54; C41 1.39 3.16 3.05; H42 1.02 3.34 2.00; H43 2.44 3.49 3.12; H44 0.77 3.81 3.68; N45 -2.08 1.92 2.27; C46 -3.47 2.39 2.54; H47 -3.91 2.47 1.54; C48 -3.58 3.80 3.14; H49 -2.87 4.48 2.64; H50 -4.59 4.19 2.93; H51 -3.41 3.85 4.22; C52 -4.32 1.33 3.24; H53 -3.95 1.04 4.24; H54 -5.35 1.68 3.34; H55 -4.33 0.41 2.62; Co(s) -0.41 -0.36 -1.06; Si(s) 0.83 -2.02 0.23; Si(s) 0.76 1.45 -0.16; Co(l) -1.52 1.57 0.43; Co(l) -1.42 -2.23 0.42"}, "notes": ["Each method takes the free molecule at its own lowest spin, with 1 unpaired electron in rev-vdW-DF2, but 3 in r²SCAN+rVV10 and 3 in RPBE. On the surface they all began from rev-vdW-DF2's spin, so one that favours another may bind it too weakly, by up to several tenths of an eV.", "Co(iPr-amd)2* is bound differently on the clean face (Co to 1 Co and 1 Si; N to 1 Si (×2)), so the two faces' values are of unlike states."], "doubts": ["Some of these results are doubtful; see the notes after them."], "notes_on_the_results": {"doubts": ["Co(iPr-amd)2* had the program's warning on its electronic state: changed order.", "The layer alone has a moment in r²SCAN+rVV10 that differs from rev-vdW-DF2's by over 2 μB, so that energy may include the slab's own magnetism."]}, "run_times": ["a search for a fragment's layers with the learned potential PET-MAD (179 atoms): 6,278 s on 16 vCPUs (AMD EPYC).", "anneals by molecular dynamics, and relaxations with a learned potential, and not DFT (153 atoms): 101 s on one shared H100.", "relaxations with a learned potential, and not DFT, 2 runs (153 to 208 atoms): 1 to 65 s each on one shared H100.", "rev-vdW-DF2 relaxation of a slab in our DFT code, 9 runs (153 to 208 atoms): 104 to 2,503 s each on 16 vCPUs (AMD EPYC, Intel Xeon).", "rev-vdW-DF2 single point on a slab in our DFT code, with a search for lower electronic states, 3 runs (153 atoms): 82 to 1,539 s each on 16 vCPUs (AMD EPYC, Intel Xeon).", "a search for a fragment's poses with the learned potential PET-MAD (208 atoms): 6,369 s on 16 vCPUs (Intel Xeon).", "r²SCAN+rVV10 single point on a slab in our DFT code, with a search for lower electronic states (153 atoms): 297 s on 16 vCPUs (AMD EPYC).", "optB88-vdW single point on a slab in our DFT code, with a search for lower electronic states (153 atoms): 361 s on 16 vCPUs (Intel Xeon).", "RPBE single point on a slab in our DFT code, with a search for lower electronic states (153 atoms): 279 s on 16 vCPUs (Intel Xeon).", "r²SCAN+rVV10 single point on a slab in our DFT code, with a search for lower electronic states, 3 runs (153 to 208 atoms): 299 to 3,934 s each on 32 vCPUs (AMD EPYC, Intel Xeon).", "rev-vdW-DF2 single point on a slab in our DFT code, with a search for lower electronic states (208 atoms): 758 s on 32 vCPUs (AMD EPYC).", "rev-vdW-DF2 force constants of an adsorbate by finite differences in our DFT code, 10 runs (208 atoms): 1,001 to 2,268 s each on 16 vCPUs (AMD EPYC, Intel Xeon).", "optB88-vdW single point on a slab in our DFT code, with a search for lower electronic states (208 atoms): 100 s on 32 vCPUs (Intel Xeon).", "RPBE single point on a slab in our DFT code, with a search for lower electronic states (208 atoms): 55 s on 32 vCPUs (AMD EPYC)."]}